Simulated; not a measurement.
{"formula": "CrNiSi", "space_group": "P-62m", "property": "electric field gradients and quadrupole couplings", "method": {"name": "r²SCAN", "program": "our DFT code", "known_error": "In our tests on 74 crystals, none a known magnet or with a U, 83 quadrupole couplings lay typically 10% from the measured ones, but small ones can be far off, and in four salts with nearly degenerate d orbitals Fe's Mössbauer splittings were mostly 1.6 to 3 times too large."}, "notes": ["The gradients are for atoms at rest. Vzz is the tensor's principal value of largest size. A coupling is the size of eQVzz/h, for the isotope's tabulated quadrupole moment Q (Stone, IAEA, INDC(NDS)-0833, 2021). A site's number counts its element's sites in the structure's order.", "The gradient at Ni is less sure than the known error says. In our repeats of gradients over 0.3 × 10²¹ V/m² that passed our other checks, our DFT code's and VASP's sizes differed by over a quarter at 17 of 48 sites of Ni and 12 of 44 of Ir, against 4% of all others.", "The remaining notes are on the crystal's structure and ground state.", "r²SCAN puts the magnetic metals Cr, Fe and Co too low in energy beside many of their compounds, so one that has been made can seem unstable, most of all where that element is among its competing phases.", "A non-collinear magnetic order, of which none was calculated, may be lower.", "r²SCAN can give a metal moments that are too large, or that the real one lacks, and can choose the wrong order.", "r²SCAN's large moments on Cr made several metals' volumes over 5% too large in our tests."], "caution": "Some of these results are doubtful; see the notes after them.", "structure": {"cell": {"a": 5.9, "c": 3.652}, "sites": [["Cr", "3f", 0.4252, 0, 0], ["Ni", "3g", 0.7536, 0, 0.5], ["Si", "1a", 0, 0, 0], ["Si", "2d", "1/3", "2/3", 0.5]], "relaxed_in": "r²SCAN", "starting_structure": "a calculated one from the Open Quantum Materials Database"}, "values": {"sites": {"Cr": {"Vzz_1e21_V_per_m2": 0.88, "asymmetry": 0.51, "Vzz_axis": "at right angles to c", "isotope": "53Cr", "quadrupole_coupling_size_MHz": 3.21, "highest_NQR_line_MHz": 1.67}, "Ni": {"Vzz_1e21_V_per_m2": -1.48, "asymmetry": 0.87, "isotope": "61Ni", "quadrupole_coupling_size_MHz": 5.8, "highest_NQR_line_MHz": 3.24}, "Si1": {"Vzz_1e21_V_per_m2": -2.32, "asymmetry": 0.07}, "Si2": {"Vzz_1e21_V_per_m2": -0.75, "asymmetry": 0.69}}}, "ground_state": {"method": "r²SCAN", "program": "our DFT code", "energy_above_hull_meV_per_atom": 20, "magnetic_order": "antiferromagnetic"}, "notes_on_the_results": {"notes": ["By Löwdin's projections, Cr's d orbitals hold 5.13 electrons, and dxy + dx²−y² − (dxz + dyz)/2 − dz² is +0.03, with z along the axis of Vzz. These counts move charge from anions to cations, so they compare only between sites with like neighbours, and to about 0.03 electron. A positive imbalance makes Vzz more positive, but uneven p orbitals, which aren't counted, often outweigh it.", "At Ni, Si1 and Si2, a coarser mesh of k-points may change the gradient by up to a quarter, or by 0.04 × 10²¹ V/m² where it is small.", "The gradients are those of the magnetic state, whose order, uneven filling of the orbitals or slight distortion can give a site a gradient or an asymmetry that the structure's symmetry forbids. Where it makes a site's atoms differ, the largest is given. Vzz runs from −0.59 to +0.88 at Cr, from −1.48 to +0.75 at Ni and from −0.75 to +0.65 at Si2. An NQR line leaves out the hyperfine field of that order, which would split it.", "Where the asymmetry is near 1, Vzz's sign and axis say little.", "The remaining notes are on the crystal's structure and ground state.", "The crystal lies 20 meV per atom above another structure of this formula, one from the Materials Project in space group Pnma.", "In its magnetic order, a distortion strains the crystal by up to 0.7% and shifts atoms by up to 0.05 Å, which is averaged out in the structure that is given."]}, "run_times": {"this_property": ["Our DFT code, r²SCAN single point with electric field gradients, 2 runs (18 atoms, spin-polarised): 3.6 min (392 k-points) and 5.1 min (832 k-points) on 16 vCPUs (Intel Xeon).", "Our DFT code, r²SCAN single point (18 atoms, 700 k-points, spin-polarised): 5.8 min on 16 vCPUs (Intel Xeon).", "Together these used 3.9 vCPU-hours."]}}